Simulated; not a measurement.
{"formula": "ZnScF5", "space_group": "C2/c", "property": "Seebeck coefficient against doping and temperature", "of": {"carriers": "electrons"}, "method": {"name": "Boltzmann equation at a constant relaxation time, on HSE06's bands with spin–orbit coupling, as our own script fitted them to its levels and r²SCAN's", "program": "The DFT code and BoltzTraP2 26.3.1", "known_error": "In our only tests with gaps over 1 eV in r²SCAN, on three oxides and TiCoSb, whose gaps reach 2.2 eV, it fell short of all 14 measured coefficients, typically by a third."}, "notes": ["BoltzTraP2 interpolated the bands from 126 k-points that symmetry leaves distinct, and misses further points near the edges by about 2 meV.", "Each mass is that of one parabolic band with as many electrons and the same conductivity or Seebeck coefficient. The Seebeck mass is null where no such band was found.", "The values without an axis are for grains of all orientations side by side. In so low a symmetry the axes are the conductivity's principal ones, which are found anew at each doping and temperature.", "While one sign of carrier conducts, the coefficient depends on how the relaxation time changes with energy, and not on its length. The second set of values has scattering in proportion to the density of states, which in doped crystals missed measurements by more, nearly always falling short, and sometimes had the wrong sign.", "Doping only moves the Fermi level in the static crystal's bands, which is crude at 10²¹ per cm³. Phonon drag and polarons are left out, and whether the crystal can be so doped or so heated isn't calculated.", "The remaining notes are on the crystal's structure and ground state.", "The gap of a halide in r²SCAN is typically 25 to 35% too narrow, by our tests."], "caution": "The crystal's structure or ground state is in some doubt; see the notes after the results.", "structure": {"cell": {"a": 8.631, "b": 6.318, "c": 7.727, "beta": 117.02}, "sites": [["Zn", "4e", 0, 0.5181, 0.25], ["Sc", "4a", 0, 0, 0], ["F", "4e", 0, 0.8875, 0.25], ["F", "8f", 0.0319, 0.3033, 0.4527], ["F", "8f", 0.2448, 0.445, 0.8562]], "relaxed_in": "r²SCAN", "starting_structure": "a calculated one from the Alexandria database"}, "values": {"net_doping_per_cm3": [1e+18, 1e+19, 1e+20, 1e+21], "seebeck_coefficient_microvolt_per_K": {"300 K": [-438, -246, -94, -3], "600 K": [-537, -341, -162, -25], "900 K": [-593, -396, -206, -56]}, "seebeck_coefficient_with_scattering_by_density_of_states_microvolt_per_K": {"300 K": [-378, -193, -62, 40], "600 K": [-482, -288, -123, 28], "900 K": [-542, -346, -164, -5]}, "seebeck_coefficient_by_axis_microvolt_per_K": {"best conducting": {"300 K": [-440, -248, -98, -22], "600 K": [-540, -344, -163, -53], "900 K": [-591, -394, -202, -86]}, "second": {"300 K": [-435, -244, -90, 6], "600 K": [-536, -340, -160, -9], "900 K": [-600, -403, -216, -40]}, "third": {"300 K": [-439, -247, -95, 11], "600 K": [-537, -340, -162, -4], "900 K": [-588, -391, -200, -35]}}, "conductivity_over_relaxation_time_1e18_per_ohm_m_s": {"300 K": [0.041, 0.41, 3.8, 27], "600 K": [0.039, 0.39, 3.8, 25], "900 K": [0.036, 0.36, 3.4, 20]}, "conductivity_over_relaxation_time_by_axis_1e18_per_ohm_m_s": {"best conducting": {"300 K": [0.044, 0.44, 4.2, 32], "600 K": [0.043, 0.43, 4.3, 28], "900 K": [0.04, 0.4, 3.8, 23]}, "second": {"300 K": [0.04, 0.39, 3.6, 27], "600 K": [0.037, 0.37, 3.6, 25], "900 K": [0.034, 0.34, 3.3, 20]}, "third": {"300 K": [0.039, 0.39, 3.6, 22], "600 K": [0.037, 0.37, 3.6, 21], "900 K": [0.034, 0.34, 3.2, 17]}}, "fermi_level_above_the_conduction_band_bottom_eV": {"300 K": [-0.06, 0.0, 0.11, 0.47], "600 K": [-0.19, -0.07, 0.09, 0.41], "900 K": [-0.34, -0.16, 0.05, 0.34]}, "conductivity_mass_in_electron_masses": {"300 K": [0.68, 0.69, 0.74, 1.0], "600 K": [0.72, 0.72, 0.74, 1.1], "900 K": [0.78, 0.79, 0.82, 1.4]}, "seebeck_mass_in_electron_masses": {"300 K": [0.65, 0.66, 0.72, null], "600 K": [0.7, 0.71, 0.74, 0.41], "900 K": [0.72, 0.72, 0.73, 0.63]}, "highest_power_factor_over_relaxation_time_1e10_W_per_m_K2_s": {"300 K": 3.5, "600 K": 10, "900 K": 16}, "doping_at_that_power_factor_per_cm3": {"300 K": 2e+20, "600 K": 2e+20, "900 K": 2e+20}, "seebeck_coefficient_at_that_power_factor_microvolt_per_K": {"300 K": -68, "600 K": -131, "900 K": -160}, "with_a_coefficient_of_at_least_100_microvolt_per_K": {"highest_power_factor_over_relaxation_time_1e10_W_per_m_K2_s": {"300 K": 3.4}, "doping_at_that_power_factor_per_cm3": {"300 K": 9e+19}, "seebeck_coefficient_at_that_power_factor_microvolt_per_K": {"300 K": -101}}, "gap_of_these_bands_eV": 7.99}, "ground_state": {"method": "r²SCAN", "program": "dft", "energy_above_hull_meV_per_atom": 63, "magnetic_order": "none"}, "notes_on_the_results": {"notes": ["The bands are r²SCAN's, corrected by a fit to HSE06's own levels at 41 k-points. Near the edges the fit misses a point that is left out of it by about 6 meV, on average.", "The bands have a gap of 7.99 eV, against a gap of 6.18 eV in r²SCAN with spin–orbit coupling.", "Within 0.3 eV of their bottom, the conduction bands have minima at Γ (one valley).", "The highest power factor is sought among the dopings of 10¹⁷ to 10²¹ per cm³ that give the coefficient the carriers' own sign, and leave the Fermi level within 0.5 eV of the gap. At 300 K its coefficient is under 100 μV/K in size, so the carriers' own conduction of heat would leave a poor thermoelectric.", "The remaining notes are on the crystal's structure and ground state.", "The crystal's relaxation moved far from the starting structure."]}, "run_times": {"this_property": ["r²SCAN+SOC single point with band energies, 5 runs (14 atoms, 60 k-points): from 6 s (bands at 5 k-points) to 35 s (bands at 68 k-points) on 16 vCPUs, summing to 90 s.", "Gaussian-process model of a hybrid's correction to the bands, 3 runs: 1 to 2 s each on 4 vCPUs (AMD EPYC), summing to 4 s.", "HSE06+SOC single point with band energies, 2 runs (14 atoms, 18 k-points, light settings): 39 s (bands at 18 k-points) and 97 s (bands at 15 k-points) on 16 vCPUs.", "BoltzTraP2, band interpolation and Boltzmann transport (14 atoms, 21 bands, 126 irreducible k-points): 11 s on 4 vCPUs (AMD EPYC).", "BoltzTraP2, band interpolation and search for valleys (14 atoms, 21 bands, 126 irreducible k-points): 3 s on 4 vCPUs (AMD EPYC).", "Together these used 61 vCPU-minutes."]}}